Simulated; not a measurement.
{"series": "A free film of polar orthorhombic (Pca2₁) Hf0.5Zr0.5O2 with (111) faces, 5 layers of cations thick, at -3% biaxial strain", "what_changes": "what cancels the polarisation's bound charge", "about": "These values are gathered from the members' own records, and the series may have further members that aren't given here. A pair of members is compared in the methods that have both. The methods disagree on it if two put it in opposite orders, each by more than any stated margin, and it's otherwise too close to tell if one is within that margin. Signs are counted likewise. A percentage is null where the mean size is within the margin. Agreement between methods doesn't show that they're right.", "quantities": [{"quantity": "the film's gap, in eV", "methods_and_checks": [{"for": ["nothing"], "about": "Single points, in VASP unless another code is named, on r²SCAN+rVV10 structures that the learned potential PET-MAD searched, at 0 K with static nuclei. One-shot HSE06 is HSE06's energy and levels on r²SCAN+rVV10's orbitals, without self-consistency. The crystals' ionisation energies in HSE06, one-shot or self-consistent, against 9 from photoemission on oxides and GaN: 7% off on average (our mark is 10%), and 3 are too large in size; the changes between them are 71% off (mark 50%), and 24 of 27 go the right way. This missed our marks. A search with twice the effort, from another seed, found a lower form, by over 0.02 J/m², in 0 of 40 bare films that keep their phase. The largest gain was 0.00 J/m², or 0% of their mean surface energy. The records give the forms so found, but a film with no such start may have missed as much. One-shot gaps are wider than self-consistent ones by 10% in TiO2, 32% in CeO2, and within 5% of them in our other compounds that had both."}, {"for": ["1 × (OH⁻ added on the polarisation's positive face and H⁺ added on its negative one)"], "about": "Single points, in VASP unless another code is named, on r²SCAN+rVV10 structures that the learned potential PET-MAD searched, at 0 K with static nuclei. One-shot HSE06 is HSE06's energy and levels on r²SCAN+rVV10's orbitals, without self-consistency. The crystals' ionisation energies in HSE06, one-shot or self-consistent, against 9 from photoemission on oxides and GaN: 7% off on average (our mark is 10%), and 3 are too large in size; the changes between them are 71% off (mark 50%), and 24 of 27 go the right way. This missed our marks. A search with twice the effort, from another seed, found a lower form, by over 0.02 J/m², in 3 of 34 films with an ending or moved ions that keep their phase. The largest gain was 0.09 J/m², or 8% of their mean surface energy. The records give the forms so found, but a film with no such start may have missed as much. With hydrogen on the faces, the levels depend on which of several nearly tied arrangements is lowest. In 33 of our first 94 watered films with several forms, those within 0.1 eV of each other differed by over 0.5 eV in the vacuum's step, and by up to 1.9 eV, or 30% of an ionisation energy. One-shot gaps are wider than self-consistent ones by 10% in TiO2, 32% in CeO2, and within 5% of them in our other compounds that had both."}], "members": [{"member": "nothing", "note": "It has left its phase, as it was cut, and its middle fits the tetragonal (P4₂/nmc) crystal.", "r²SCAN+rVV10": 4.39, "one-shot HSE06": 5.64}, {"member": "1 × (OH⁻ added on the polarisation's positive face and H⁺ added on its negative one)", "r²SCAN+rVV10": 4.44, "one-shot HSE06": 5.66}], "agreement": {"margin": 0.05, "one-shot HSE06 against r²SCAN+rVV10": {"on_each_member's_sign": {"agree": 2, "disagree": 0}, "on_each_pair's_order": {"agree": 0, "disagree": 0, "too_close_to_tell": 1}, "mean_difference": 1.23, "mean_absolute_difference_as_percent_of_the_mean_size": 28.0, "mean_absolute_difference_in_changes_between_members_as_percent_of_their_mean_size": 60.0}}}, {"quantity": "the vacuum's level beside the polarisation's negative face, over that beside its positive one, in eV", "methods_and_checks": [{"for": ["nothing"], "about": "Single points, in VASP unless another code is named, on r²SCAN+rVV10 structures that the learned potential PET-MAD searched, at 0 K with static nuclei. One-shot HSE06 is HSE06's energy and levels on r²SCAN+rVV10's orbitals, without self-consistency. It hasn't been checked against measurements. A search with twice the effort, from another seed, found a lower form, by over 0.02 J/m², in 0 of 40 bare films that keep their phase. The largest gain was 0.00 J/m², or 0% of their mean surface energy. The records give the forms so found, but a film with no such start may have missed as much."}, {"for": ["1 × (OH⁻ added on the polarisation's positive face and H⁺ added on its negative one)"], "about": "Single points, in VASP unless another code is named, on r²SCAN+rVV10 structures that the learned potential PET-MAD searched, at 0 K with static nuclei. One-shot HSE06 is HSE06's energy and levels on r²SCAN+rVV10's orbitals, without self-consistency. It hasn't been checked against measurements. A search with twice the effort, from another seed, found a lower form, by over 0.02 J/m², in 3 of 34 films with an ending or moved ions that keep their phase. The largest gain was 0.09 J/m², or 8% of their mean surface energy. The records give the forms so found, but a film with no such start may have missed as much. With hydrogen on the faces, the levels depend on which of several nearly tied arrangements is lowest. In 33 of our first 94 watered films with several forms, those within 0.1 eV of each other differed by over 0.5 eV in the vacuum's step, and by up to 1.9 eV, or 30% of an ionisation energy."}], "members": [{"member": "nothing", "note": "It has left its phase, as it was cut, and its middle fits the tetragonal (P4₂/nmc) crystal.", "r²SCAN+rVV10": -0.37, "r²SCAN": -0.37, "PBEsol": -0.35, "LDA": -0.35}, {"member": "1 × (OH⁻ added on the polarisation's positive face and H⁺ added on its negative one)", "r²SCAN+rVV10": -0.06, "r²SCAN": -0.06, "PBEsol": -0.06, "LDA": -0.06}], "agreement": {"margin": 0.05, "all methods": {"on_each_member's_sign": {"agree": 2, "disagree": 0}, "on_each_pair's_order": {"agree": 1, "disagree": 0}}, "r²SCAN against r²SCAN+rVV10": {"on_each_member's_sign": {"agree": 2, "disagree": 0}, "on_each_pair's_order": {"agree": 1, "disagree": 0}, "mean_difference": 0.0, "mean_absolute_difference_as_percent_of_the_mean_size": 0.0, "mean_absolute_difference_in_changes_between_members_as_percent_of_their_mean_size": 0.0}, "PBEsol against r²SCAN+rVV10": {"on_each_member's_sign": {"agree": 2, "disagree": 0}, "on_each_pair's_order": {"agree": 1, "disagree": 0}, "mean_difference": 0.01, "mean_absolute_difference_as_percent_of_the_mean_size": 4.7, "mean_absolute_difference_in_changes_between_members_as_percent_of_their_mean_size": 6.5}, "LDA against r²SCAN+rVV10": {"on_each_member's_sign": {"agree": 2, "disagree": 0}, "on_each_pair's_order": {"agree": 1, "disagree": 0}, "mean_difference": 0.01, "mean_absolute_difference_as_percent_of_the_mean_size": 4.7, "mean_absolute_difference_in_changes_between_members_as_percent_of_their_mean_size": 6.5}}}]}